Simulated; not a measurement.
{"formula": "TaSeS", "space_group": "P3m1", "property": "relaxed structure and formation energy", "method": {"name": "r²SCAN+rVV10", "program": "dft", "known_error": "On layered crystals in our tests, it missed measured formation enthalpies by 0.08 eV per atom and volumes by 1.9% on average. Its competing phases and elements may have used any of our builds. Put on one zero, their energies agreed within 0.13 meV per atom in nine of ten, but about one magnetic run in fifty ended in another state."}, "notes": ["A learned potential took the relaxation's first steps, and DFT finished it. No distortion of lower symmetry was looked for, except any that an order of spins or orbitals brings, so the crystal may be unstable against one.", "The values with spin–orbit coupling rest on a further run, with no atom moved. All the others leave it out.", "The hull is built from a list of measured and predicted phases of these elements, in the same method. Most of those were relaxed by a learned potential and then loosely by DFT, which in a few left the potential's cell as it was.", "In our tests the cohesive energies of 22 transition metals missed by 0.4 eV per atom on average, and a compound carries its elements' errors in proportion.", "The states at the Fermi level are averaged over about 0.1 eV.", "The formation energy is relative to bcc Ta, trigonal Se and orthorhombic S₈.", "The relaxed crystal is itself among the listed phases, one from the Materials Project."], "structure": {"cell": {"a": 3.425, "c": 6.127}, "sites": [["Ta", "1a", 0, 0, 0], ["Se", "1b", "1/3", "2/3", 0.2732], ["S", "1c", "2/3", "1/3", 0.7586]], "relaxed_in": "r²SCAN+rVV10", "before_relaxation": {"source": "a calculated one from the Materials Project", "space_group": "P3m1", "cell": {"a": 3.433, "c": 6.4}, "sites": [["Ta", "1a", 0, 0, 0], ["Se", "1b", "1/3", "2/3", 0.2667], ["S", "1c", "2/3", "1/3", 0.7651]]}}, "values": {"formation_energy_eV_per_atom": -1.044, "energy_above_hull_meV_per_atom": 33, "cohesive_energy_eV_per_atom": 5.75, "band_gap_eV": 0.0, "states_at_fermi_level_per_eV_per_atom": 0.52, "unenhanced_sommerfeld_coefficient_mJ_per_K2_per_mol_of_atoms": 1.23, "density_g_per_cm3": 7.79, "volume_Å3_per_atom": 20.74, "magnetic_order": "none", "formation_energy_with_spin_orbit_eV_per_atom": -1.04, "band_gap_with_spin_orbit_eV": 0.0, "states_at_fermi_level_with_spin_orbit_per_eV_per_atom": 0.54, "dimensions_of_bonding": 2, "is_polar": true, "nearest_neighbours_Å": {"Ta–S": 2.47, "Ta–Se": 2.59}, "neighbours": {"Ta": "3 S at 2.47 Å and 3 Se at 2.59 Å [TaS₃Se₃ octahedron, angles 83 to 95°]", "Se": "3 Ta at 2.59 Å", "S": "3 Ta at 2.47 Å"}, "shortest_distances_of_other_pairs_Å": {"Ta–Ta": 3.42}, "lowest_mixture_of_other_formulas": [{"formula": "Ta27S50", "space_group": "P1", "share_of_atoms": 0.513, "formation_energy_eV_per_atom": -1.245, "structure_is_from": "the Materials Project"}, {"formula": "TaSe2", "space_group": "P6_3/mmc", "share_of_atoms": 0.38, "formation_energy_eV_per_atom": -0.938, "structure_is_from": "the Materials Project"}, {"formula": "TaSe3", "space_group": "P2_1/m", "share_of_atoms": 0.107, "formation_energy_eV_per_atom": -0.762, "structure_is_from": "the Materials Project"}], "energy_above_that_mixture_meV_per_atom": 33}, "measured": ["Measured on TaSSe (1T, P-3m1): band gap 0 eV (a metal, no gap).", "Measured on TaSSe (phase not stated): band gap 0 eV (a metal, no gap)."], "notes_on_the_results": {"notes": ["Through its 3 Se and 3 S, Ta shares edges with 6 Ta.", "The strongest bonds, judged by their lengths, form layers, and the shortest contact between those is Se–S at 3.57 Å.", "Another structure of this formula, one from our own calculations in space group Pmma, lies 31 meV per atom below the crystal. That structure has a formation energy of −1.075 eV per atom and 20.8 Å³ per atom, and is listed with 12 atoms in its primitive cell. On its own mesh of k-points, that structure's gap is zero in r²SCAN+rVV10.", "No lower state came from starting with parallel or opposed spins. The first, coarse run had moments, which died in the relaxation."]}, "run_times": {"relaxation_and_ground_state": ["r²SCAN+rVV10 single point, 8 runs: from 4 s (3 atoms, 196 k-points, spin-polarised) to 18 s (6 atoms, 288 k-points, spin-polarised, light settings) on 4 vCPUs, summing to 68 s.", "r²SCAN+rVV10 relaxation, 3 runs (3 atoms, 7 steps): from 14 s (648 k-points, spin-polarised) to 64 s (3,993 k-points) on 4 vCPUs (Intel Xeon), summing to 1.7 min.", "r²SCAN+rVV10 single point with band energies (3 atoms, 972 k-points, bands at 348 k-points): 15 s on 4 vCPUs (Intel Xeon Platinum 8488C).", "r²SCAN+rVV10 single point with density of states (3 atoms, 2,890 k-points): 13 s on 4 vCPUs (Intel Xeon 6975P-C).", "r²SCAN+rVV10+SOC single point with density of states (3 atoms, 2,890 k-points): 19 s on 16 vCPUs (AMD EPYC).", "Together these used 18 vCPU-minutes."]}}